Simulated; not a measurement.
{"formula": "BaAl4O7", "space_group": "Pmn2_1", "property": "surface energy and band edges", "of": {"face": "(1 0 0)", "terminations": ["Al, with 2 O at 0.20 Å beneath it as cut", "BaO, with Al at 1.52 Å beneath it as cut"]}, "method": {"name": "r²SCAN on a slab, with HSE06 for the band edges that are marked so", "program": "dft", "known_error": "In our tests on ten faces, ionisation energies were on average 0.4 eV off in HSE06 and 0.8 in r²SCAN, and up to 1.1 and 1.7 too low (MgO), and seven faces' affinities 0.3 and 0.4 eV off on average, and up to 0.9 and 1.2; the surface energy is untested."}, "notes": ["The cut parts groups that share a corner in the crystal, and leaves the bridging O on only one of them. Such a face may bond again in a way that wasn't found, and lie much lower.", "The band edges are the crystal's own, and leave out the face's states in the gap, which either side may hold.", "The slab's two sides differ, so its energy and stress are their means, and any pair of numbers is in the order of the terminations.", "The slab is bare and stoichiometric. A learned potential (PET-OMat) chose its cut and starting positions, from which r²SCAN relaxed it, with its middle held. A reconstruction may have been missed.", "The remaining notes are on the crystal's structure and ground state.", "The gap in r²SCAN is typically 20 to 30% too narrow, by our tests."], "caution": "Some of these results are doubtful; see the notes after them.", "values": {"mean_surface_energy_J_per_m2": 1.38, "ionisation_energy_eV": [7.15, 5.86], "electron_affinity_eV": [2.06, 0.77], "ionisation_energy_hse06_eV": [7.93, 6.62], "electron_affinity_hse06_eV": [1.87, 0.56], "filled_surface_states_above_valence_top_eV": 0.95, "empty_surface_states_below_conduction_bottom_eV": 0.32, "mean_tensile_surface_stress_averaged_over_directions_N_per_m": -0.6, "outer_atoms_move_out_from_slab_middle_A": [{"Al": -0.24}, {"Ba": -0.28, "O": 0.05}]}, "structure": {"cell": {"a": 12.823, "b": 5.151, "c": 4.902}, "sites": [["Ba", "2a", 0, 0.1774, 0], ["Al", "4b", 0.1188, 0.6794, 0.4802], ["Al", "4b", 0.2495, 0.1781, 0.4708], ["O", "2a", 0, 0.7966, 0.3668], ["O", "4b", 0.1324, 0.735, 0.8288], ["O", "4b", 0.1365, 0.3515, 0.4076], ["O", "4b", 0.2232, 0.8641, 0.3259]], "relaxed_in": "r²SCAN", "starting_structure": "a calculated one from the Alexandria database", "slab": {"atoms": 48, "thickness_A": 25.6, "surface_cell": {"a": 4.9, "b": 5.15, "gamma": 90.0}}}, "ground_state": {"method": "r²SCAN", "program": "dft", "energy_above_hull_meV_per_atom": 38, "magnetic_order": "none"}, "notes_on_the_results": {"notes": ["The lowest of the face's empty states lies only 1.09 eV under the lower of the two vacuum levels. If it's on that side, it may reach well outside the face.", "The cut breaks 7.9 Ba–O (2.80 to 2.96 Å) and 4.0 Al–O (1.73 Å) bonds per nm², besides 7.9 Ba–O (3.44 to 3.51 Å) contacts, for the two new faces together.", "Another cut of this face gives 1.5 J/m².", "The remaining notes are on the crystal's structure and ground state.", "Another structure of this formula, one built by analogy with a form of SrAl₄O₇, in space group C2/c, lies 21 meV per atom below the crystal."]}, "run_times": {"this_property": ["The learned potential PET-OMat, first guess at the structure, which DFT may not use (24 atoms): 15 s on 4 vCPUs (AMD EPYC).", "The learned potential PET-OMat, screening and relaxations of candidate slabs, 4 runs (at most 128 atoms): from 1.9 min (1 face) to 17 min (13 faces) on 16 vCPUs (AMD EPYC), summing to 28 min.", "r²SCAN single point, 14 runs: from 11 s (24 atoms, 20 k-points, cell with vacuum) to 3.3 min (120 atoms, 40 k-points, cell with vacuum) on 16 vCPUs (AMD EPYC), summing to 11 min.", "r²SCAN single point, 8 runs: from 12 s (24 atoms, 9 k-points, cell with vacuum) to 33 s (48 atoms, 24 k-points) on 4 vCPUs (AMD EPYC), summing to 3.1 min.", "r²SCAN relaxation in a fixed cell, 10 runs (cell with vacuum): from 13 s (24 atoms, 16 k-points, 5 steps) to 97 s (120 atoms, 8 k-points, 8 steps) on 16 vCPUs (AMD EPYC), summing to 8.1 min.", "r²SCAN single point with band energies, 5 runs (cell with vacuum): from 48 s (72 atoms, 10 k-points, bands at 18 k-points) to 2.2 min (120 atoms, 10 k-points, bands at 18 k-points) on 16 vCPUs (AMD EPYC), summing to 6.6 min.", "r²SCAN single point with band energies, 2 runs (24 atoms, bands at 1 k-point): 12 s (18 k-points) and 16 s (30 k-points) on 4 vCPUs (AMD EPYC).", "HSE06 single point, 4 runs: from 12 s (24 atoms, 18 k-points) to 69 s (48 atoms, 6 k-points, cell with vacuum) on 16 vCPUs (AMD EPYC), summing to 2.4 min.", "Together these used 15 vCPU-hours.", "These runs were for 6 cuts of its faces together."]}}